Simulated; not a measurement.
{"subject": "Diffusion of one W adatom at a B step (with a triangular microfacet) of Ti(0001)", "series": ["Adatoms at a B step (with a triangular microfacet) of Ti(0001), in which the adatom changes", "W adatoms at a B step (with a triangular microfacet) of metals' close-packed faces, in which the substrate's metal changes"], "substrate": "The cell has Ti₁₀₈ and one adatom, in 8.70 × 20.62 Å at 90°, and is 25.3 Å high. It was cut from the hcp crystal (a = 2.901 Å in PBEsol, and r²SCAN+rVV10's c/a of 1.580), with close-packed rows along x, and its lowest 54 atoms are held. The slab is the vicinal (1 0 -1 8) face, whose straight steps have no kinks and lie only four or five rows apart. In PBEsol the slab's moments of over 0.3 μB are of both signs. The clean slab was relaxed in each semilocal method, also from one random shake, which found nothing lower by over 0.02 eV. No other reconstruction was tried, whatever the real face does.", "method": {"PBEsol": "Plane-wave PAW in the DFT code, with a cutoff of 420 eV (the middle of a smooth one), 4 × 2 k-points shifted off Γ, Gaussian smearing of 0.15 eV extrapolated to zero, and a dipole correction. Spin is collinear, with a free moment. Each site and saddle is converged to 0.03 eV/Å on DFT's own forces, and each saddle's DFT curvature along its path is negative or nearly zero, unless a doubt says otherwise. Forces had an SCF tolerance of 1e-6 eV an atom, which is looser than the default. Each energy had the default, and the program's search for lower electronic states. In a magnetic slab that search keeps the order of the slab's moments.", "r²SCAN+rVV10": "Converged in the same way at its own lattice constant (+0.9%), with a cutoff of 450 eV. PBEsol's points didn't give its barriers, so it had a search of its own, from those paths.", "RPBE": "Converged in the same way at its own lattice constant (+2.3%), with a cutoff of 420 eV. Its points began at PBEsol's, and it had no search of its own for other sites or paths.", "search": "The learned potential PET-MAD-S v1.6.0, corrected to this case's 65 PBEsol points, proposed the structures. From 21 unlike places it found 6 sites and traced 7 paths between sites, and 1 exchange with one surface atom, of which DFT followed the lowest if it came within about 0.6 eV of the hops. Every energy here is DFT's, but which sites a saddle joins, and the stability of each point in other directions, rest on that corrected potential.", "left_out": "The energies have no zero-point or thermal part, and no spin–orbit coupling. The cell is neutral, and the surface has no defects but those named."}, "known_errors": ["Against 5 measured barriers along steps, r²SCAN+rVV10's median error is 35% (0.27 eV), and against 10 measured Ehrlich–Schwoebel barriers it is 0.15 eV (120% of their mean size), with 0.68 eV the worst. PBEsol's are 39% and 136%, and RPBE's 30% and 98%. Always guessing the median measured value would err by 18% and 0.05 eV (44%), so both miss our marks. It was noticed afterwards that one measured descent probably counts from a trap at the step's brink. Counted so, r²SCAN+rVV10's median error falls to 0.10 eV (85%), which still misses. Real steps have kinks, at which descent can be easier. On flat faces, mostly of metals, r²SCAN+rVV10's barriers have a median error of 26% against 87 measurements, which misses our mark of 20%.", "Against 26 measured adsorption energies of metal atoms, nearly all on metals, r²SCAN+rVV10's median error is 26% (0.53 eV; always guessing the measured median gives 15%), and it binds too strongly in 21. That misses our mark of 10%.", "A harder search from other starts, begun on another potential, was made for 7 random cases of this sort (1 slower one had not ended, and may do worse). It changed none of 27 barriers by over 0.03 eV, and 1 more had a value in only one of the searches. Rearranged structures are only met by chance, and it met one over 0.1 eV below the usual search's lowest in none of those cases.", "In 4 random cases at steps, one more layer with a finer k-mesh and more vacuum changed barriers by a mean of 0.02 eV (4% of their mean size) and at most 0.05 eV, and adsorption energies by a mean of 0.01 eV (1% or less of their mean size) and at most 0.01 eV. It changed one case's Ehrlich–Schwoebel barriers by more, from +0.09 to -0.06 eV by a hop, and from -0.07 to -0.16 by exchange. Wider terraces weren't tried. "], "meanings": "An adsorption energy is from the clean slab and the free atom, and is negative where the atom binds. The terrace's hop runs along the step, between the first and second rows behind the edge's own. A barrier for descending counts from the lowest site at the brink, or from the terrace's if the brink has none. An Ehrlich–Schwoebel barrier is the descent's saddle less that of the terrace's hop. In an exchange the adatom takes the place of an atom of the edge, and pushes it out to the step's foot. Exchange on the terrace and along the foot isn't covered, though on some (100) faces it is the terrace's easier move.", "doubts": ["Some of these results are doubtful; see the notes after them."], "energies_eV": {"barrier for hopping on the terrace": {"PBEsol": 0.156, "RPBE": 0.151}, "barrier for hopping along the step's foot": {"PBEsol": 0.304, "RPBE": 0.187}, "barrier for descending by a hop": {"PBEsol": 2.258, "RPBE": 2.139}, "Ehrlich–Schwoebel barrier, by a hop": {"PBEsol": 0.934, "r²SCAN+rVV10": 0.992, "RPBE": 1.006}, "barrier for descending by exchange": {"PBEsol": 0.011, "RPBE": 0.035}, "Ehrlich–Schwoebel barrier, by exchange": {"PBEsol": -1.313, "RPBE": -1.098}, "energy at the step's foot, from the terrace": {"PBEsol": -1.34, "r²SCAN+rVV10": -1.426, "RPBE": -1.192}, "adsorption energy at the step's foot": {"PBEsol": -8.037, "r²SCAN+rVV10": -6.936, "RPBE": -6.524}, "adsorption energy in the rearranged structure": {"PBEsol": -8.618}}, "not_found": ["The barrier for hopping along the step's foot isn't given in r²SCAN+rVV10, as its route has two near copies of one saddle at unlike heights, and in unlike magnetic states of the step's edge.", "r²SCAN+rVV10 has no barrier for descending by a hop, as its search was stopped before it had converged both the site and the saddle.", "r²SCAN+rVV10 has no barrier for descending by exchange, as its search was stopped before it had converged both the site and the saddle."], "agreement_between_methods": ["The barrier for hopping along the step's foot spans 0.117 eV among these 2 methods, or 48% of their mean size.", "The adsorption energy at the step's foot spans 1.513 eV among these 3 methods, or 21% of their mean size.", "Of descent by a hop and descent by exchange, descent by exchange is lower in PBEsol and RPBE.", "They agree on the sign of each energy that more than one of them gives."], "sites_and_saddles_in_PBEsol": {"terrace site": {"nearest_neighbours_A": "1 Ti at 2.37, 1 Ti at 2.39, 1 Ti at 2.61", "distance_beyond_the_edge's_row_A": -3.63, "height_over_the_edge's_row_A": 1.71, "most_displaced_atom_of_the_slab": "Ti, by 0.29 Å", "adatom's_Hirshfeld_moment_muB_along_the_top_layer's": 0.0, "change_in_the_work_function_eV": -0.07, "atoms_around_the_adatom_A": "W 0.00 0.00 0.00; Ti 0.95 1.53 -1.53; Ti -0.61 -1.12 -2.02; Ti -1.89 1.31 -1.23; Ti 2.09 -1.02 -1.63; Ti -0.61 3.79 -0.84; Ti 0.86 0.14 -3.92; Ti -3.49 -1.07 -1.75"}, "saddle on the terrace": {"energy_over_the_terrace_site_eV": 0.156, "nearest_neighbours_A": "1 Ti at 2.32, 2 Ti at 2.53", "distance_beyond_the_edge's_row_A": -3.59, "height_over_the_edge's_row_A": 1.68, "most_displaced_atom_of_the_slab": "Ti, by 0.45 Å", "adatom's_Hirshfeld_moment_muB_along_the_top_layer's": 0.02, "change_in_the_work_function_eV": -0.08, "adatom's_rough_share_of_the_motion_along_the_path": 0.68, "atoms_around_the_adatom_A": "W 0.00 0.00 0.00; Ti 0.00 1.62 -1.66; Ti -1.37 -1.17 -1.78; Ti 1.37 -1.17 -1.78; Ti -2.72 1.25 -1.10; Ti 2.72 1.25 -1.10; Ti 0.00 0.03 -3.89"}, "site at the brink": {"energy_over_the_terrace_site_eV": -1.168, "nearest_neighbours_A": "1 Ti at 2.52, 2 Ti at 2.56, 2 Ti at 2.60, 1 Ti at 2.73", "distance_beyond_the_edge's_row_A": -0.87, "height_over_the_edge's_row_A": 1.11, "most_displaced_atom_of_the_slab": "Ti, by 1.32 Å, with its neighbours 1 W at 2.52, 2 Ti at 2.70, 2 Ti at 2.74, 1 Ti at 2.83 Å", "adatom's_Hirshfeld_moment_muB_along_the_top_layer's": 0.0, "change_in_the_work_function_eV": -0.01, "atoms_around_the_adatom_A": "W 0.00 0.00 0.00; Ti 0.00 2.40 -0.74; Ti -1.49 -1.70 -1.20; Ti 1.49 -1.70 -1.20; Ti -2.27 0.87 -0.92; Ti 2.27 0.87 -0.92; Ti 0.00 -0.01 -2.73; Ti 1.55 2.32 -2.95; Ti -1.55 2.32 -2.95"}, "saddle of the descent by a hop": {"energy_over_the_terrace_site_eV": 1.09, "nearest_neighbours_A": "2 Ti at 2.24, 1 Ti at 2.58", "distance_beyond_the_edge's_row_A": 0.4, "height_over_the_edge's_row_A": 1.1, "most_displaced_atom_of_the_slab": "Ti, by 0.70 Å", "adatom's_Hirshfeld_moment_muB_along_the_top_layer's": 0.0, "change_in_the_work_function_eV": 0.08, "adatom's_rough_share_of_the_motion_along_the_path": 0.63, "atoms_around_the_adatom_A": "W 0.00 0.00 0.00; Ti 2.02 0.20 -0.95; Ti -2.02 0.21 -0.95; Ti 0.00 -2.13 -1.45; Ti 0.00 0.84 -2.60; Ti -1.51 -1.42 -3.52; Ti 1.51 -1.42 -3.52"}, "saddle of the descent by exchange": {"energy_over_the_terrace_site_eV": -1.157, "nearest_neighbours_A": "1 Ti at 2.50, 2 Ti at 2.59, 2 Ti at 2.60, 1 Ti at 2.70", "distance_beyond_the_edge's_row_A": -0.77, "height_over_the_edge's_row_A": 1.02, "most_displaced_atom_of_the_slab": "Ti, by 1.45 Å, with its neighbours 1 W at 2.50, 2 Ti at 2.73, 1 Ti at 2.74, 2 Ti at 2.83 Å", "adatom's_Hirshfeld_moment_muB_along_the_top_layer's": 0.0, "change_in_the_work_function_eV": -0.02, "adatom's_rough_share_of_the_motion_along_the_path": 0.34, "atoms_around_the_adatom_A": "W 0.00 0.00 0.00; Ti 0.00 2.42 -0.63; Ti 1.49 -1.77 -1.16; Ti -1.49 -1.77 -1.16; Ti -2.32 0.80 -0.85; Ti 2.32 0.80 -0.85; Ti 0.00 -0.12 -2.70; Ti -1.55 2.20 -2.87; Ti 1.55 2.20 -2.87"}, "site at the step's foot": {"energy_over_the_terrace_site_eV": -1.34, "nearest_neighbours_A": "1 Ti at 2.42, 1 Ti at 2.43, 1 Ti at 2.50, 1 Ti at 2.79, 1 Ti at 2.87", "distance_beyond_the_edge's_row_A": 1.96, "height_over_the_edge's_row_A": -0.33, "most_displaced_atom_of_the_slab": "Ti, by 0.46 Å", "adatom's_Hirshfeld_moment_muB_along_the_top_layer's": 0.0, "change_in_the_work_function_eV": 0.03, "atoms_around_the_adatom_A": "W 0.00 0.00 0.00; Ti 0.59 1.68 -1.64; Ti 0.57 -2.36 0.14; Ti -0.92 -0.86 -2.16; Ti 1.92 -0.85 -1.84; Ti -2.16 -1.88 -0.09; Ti -2.21 1.37 -1.30; Ti 3.48 1.46 -1.33; Ti 3.55 -2.05 -0.07; Ti -0.92 1.29 -3.86"}, "saddle along the step's foot": {"energy_over_the_terrace_site_eV": -1.036, "nearest_neighbours_A": "2 Ti at 2.52, 1 Ti at 2.55, 2 Ti at 2.58", "distance_beyond_the_edge's_row_A": 2.22, "height_over_the_edge's_row_A": -0.17, "most_displaced_atom_of_the_slab": "Ti, by 0.19 Å", "adatom's_Hirshfeld_moment_muB_along_the_top_layer's": 0.0, "change_in_the_work_function_eV": 0.04, "adatom's_rough_share_of_the_motion_along_the_path": 0.33, "atoms_around_the_adatom_A": "W 0.00 0.00 0.00; Ti 1.32 1.31 -1.69; Ti -1.58 1.16 -1.58; Ti 1.30 -2.18 -0.26; Ti -0.13 -1.10 -2.33; Ti -1.57 -2.02 -0.29; Ti 2.80 -1.17 -2.25; Ti -0.13 3.77 -1.03; Ti -3.17 -1.16 -2.32"}, "rearranged structure": {"energy_over_the_terrace_site_eV": -1.921, "nearest_neighbours_A": "1 Ti at 2.47, 1 Ti at 2.49, 2 Ti at 2.68, 1 Ti at 2.71, 1 Ti at 2.74, 1 Ti at 2.78, 1 Ti at 2.80", "distance_beyond_the_edge's_row_A": -0.46, "height_over_the_edge's_row_A": -0.22, "most_displaced_atom_of_the_slab": "Ti, by 2.01 Å, with its neighbours 1 W at 2.47, 1 Ti at 2.55, 2 Ti at 2.78 Å", "adatom's_Hirshfeld_moment_muB_along_the_top_layer's": 0.01, "change_in_the_work_function_eV": -0.06, "atoms_around_the_adatom_A": "W 0.00 0.00 0.00; Ti 0.00 2.38 0.66; Ti -0.02 -1.18 -2.19; Ti 1.46 1.60 -1.58; Ti -1.48 1.60 -1.57; Ti 1.49 -2.27 0.01; Ti -1.53 -2.27 0.00; Ti 2.72 0.33 0.45; Ti -2.74 0.32 0.44; Ti 2.75 -0.90 -2.01; Ti -2.80 -0.90 -2.02; Ti -0.01 1.17 -3.96"}}, "clean_surface": {"work_function_eV": {"PBEsol": 4.04, "r²SCAN+rVV10": 3.88, "RPBE": 3.73}, "largest_Hirshfeld_moment_of_an_atom_muB": {"PBEsol": 0.6, "r²SCAN+rVV10": 1.8, "RPBE": 1.23}}, "free_atom": {"moment_muB": {"PBEsol": 6.0, "r²SCAN+rVV10": 6.0, "RPBE": 6.0}, "note": "Each is that method's lowest state, while the real atom has 4 unpaired electrons (by ASE's table)."}, "notes_on_the_results": {"doubts": ["r²SCAN+rVV10 converged on a lower minimum than the one given, which the search's last paths don't include, so it may have missed a lower site.", "The search met a structure in which the atom has gone beneath the surface, or displaced or reacted with its atoms, and which is 0.58 eV lower in PBEsol and 0.63 eV lower in r²SCAN+rVV10. So any barriers are those of a metastable adatom. In PBEsol that structure is the exchange's end.", "In PBEsol and r²SCAN+rVV10 a path between sites leads down into a rearranged structure, on the corrected potential. It wasn't counted as a hop, so the atom may well sink or react before it hops, and no rates are given.", "For the terrace site, saddle on the terrace, site at the brink and saddle along the step's foot, the program warned in PBEsol that it couldn't confirm the electronic state as the lowest."]}, "run_times": ["r²SCAN+rVV10 relaxation of a bulk metal in the DFT code (2 atoms): 12 s on 8 vCPUs (AMD EPYC).", "r²SCAN+rVV10 relaxation of a clean slab (108 atoms): 9,922 s on 16 vCPUs (AMD EPYC).", "PBEsol relaxation of a bulk metal in the DFT code (2 atoms): 9 s on 8 vCPUs (AMD EPYC).", "PBEsol relaxation of a clean slab, 2 runs (108 atoms): 1,695 to 2,604 s each on 16 vCPUs (AMD EPYC, Intel Xeon).", "search for sites and paths on the learned potential PET-MAD-S v1.6.0 (109 atoms): 581 s on 8 vCPUs (AMD EPYC).", "PBEsol single points that steer the search in the DFT code, 7 runs (109 atoms): 1,477 to 9,236 s each on 32 vCPUs (AMD EPYC, AMD EPYC 9755, Intel Xeon).", "search for sites and paths on the learned potential PET-MAD-S v1.6.0, corrected to the DFT points so far, 8 runs (109 atoms): 357 to 1,720 s each on 8 vCPUs (AMD EPYC, Intel Xeon).", "PBEsol single points that steer the search in the DFT code, 3 runs (109 atoms): 1,933 to 3,501 s each on 16 vCPUs (AMD EPYC, AMD EPYC 9755, Intel Xeon).", "PBEsol points that settle a minimum, and its search for lower states, in the DFT code, 2 runs (109 atoms): 3,280 to 4,770 s each on 32 vCPUs (AMD EPYC 9755, Intel Xeon).", "PBEsol points that settle a saddle, and its search for lower states, in the DFT code, 7 runs (109 atoms): 2,193 to 5,821 s each on 32 vCPUs (AMD EPYC, Intel Xeon).", "PBEsol points that settle a minimum, and its search for lower states, in the DFT code, 3 runs (109 atoms): 4,415 to 4,794 s each on 16 vCPUs (AMD EPYC).", "PBEsol single point of a clean slab, with the search for lower states, in the DFT code (108 atoms): 4,026 s on 16 vCPUs (Intel Xeon 6975P-C).", "PBEsol states of a free atom in the DFT code (1 atoms): 13 s on 8 vCPUs (AMD EPYC).", "PBEsol single points for the adatom's vibrations in the DFT code, 4 runs (109 atoms): 2,149 to 3,430 s each on 16 vCPUs (Intel Xeon 6975P-C).", "r²SCAN+rVV10 single point of a clean slab, with the search for lower states, in the DFT code (108 atoms): 2,130 s on 16 vCPUs (AMD EPYC).", "r²SCAN+rVV10 states of a free atom in the DFT code (1 atoms): 31 s on 8 vCPUs (AMD EPYC).", "r²SCAN+rVV10 points that settle a minimum, and its search for lower states, in the DFT code, 13 runs (109 atoms): 2,158 to 8,496 s each on 32 vCPUs (AMD EPYC 9755, Intel Xeon 6975P-C).", "r²SCAN+rVV10 points that settle a saddle, and its search for lower states, in the DFT code, 16 runs (109 atoms): 1,978 to 12,165 s each on 32 vCPUs (AMD EPYC 9755, Intel Xeon 6975P-C, Intel Xeon Platinum 8259CL, Intel Xeon Platinum 8488C).", "r²SCAN+rVV10 single points that steer the search in the DFT code, 12 runs (109 atoms): 1,780 to 5,117 s each on 32 vCPUs (AMD EPYC 9755, Intel Xeon 6975P-C).", "search for sites and paths on the learned potential PET-MAD-S v1.6.0, corrected to the DFT points so far, 5 runs (109 atoms): 415 to 1,097 s each on 16 vCPUs (AMD EPYC, Intel Xeon).", "r²SCAN+rVV10 points that settle a minimum, and its search for lower states, in the DFT code (109 atoms): 464 s on one H100.", "RPBE relaxation of a bulk metal in the DFT code (2 atoms): 9 s on 8 vCPUs (AMD EPYC).", "RPBE relaxation of a clean slab, 2 runs (108 atoms): 930 to 3,519 s each on 16 vCPUs (Intel Xeon).", "RPBE single point of a clean slab, with the search for lower states, in the DFT code (108 atoms): 2,625 s on 16 vCPUs (AMD EPYC 9755).", "RPBE states of a free atom in the DFT code (1 atoms): 13 s on 8 vCPUs (AMD EPYC).", "RPBE points that settle a minimum, and its search for lower states, in the DFT code, 2 runs (109 atoms): 1,746 to 2,063 s each on 32 vCPUs (AMD EPYC 9755).", "RPBE points that settle a saddle, and its search for lower states, in the DFT code, 2 runs (109 atoms): 1,537 to 2,123 s each on 32 vCPUs (AMD EPYC 9755, Intel Xeon 6975P-C).", "RPBE points that settle a saddle, and its search for lower states, in the DFT code, 2 runs (109 atoms): 3,777 to 3,909 s each on 16 vCPUs (AMD EPYC 9755, Intel Xeon 6975P-C).", "RPBE points that settle a minimum, and its search for lower states, in the DFT code (109 atoms): 3,140 s on 16 vCPUs (Intel Xeon 6975P-C).", "RPBE points that settle a saddle, and its search for lower states, in the DFT code (109 atoms): 253 s on one H100."]}